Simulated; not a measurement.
{"formula": "LiPdAlF6", "space_group": "P-31c", "property": "infrared spectrum", "method": {"name": "r²SCAN, from the harmonic vibrations at Γ and the Born charges, with those charges from Berry phases, and with the electronic permittivity in HSE06", "program": "dft", "known_error": "In our tests of r²SCAN on 200 measured infrared and Raman lines of 41 crystals, half of the frequencies were within 1.6% and nine in ten within 7%, soft ones worst, but no intensity was compared with a measurement; none of those tests was on a magnet."}, "notes": ["In our tests HSE06's electronic permittivity was 5% below the measured one in MnO, and 7 to 25% below PBEsol+U's in four oxides.", "By symmetry, the optical modes are 3A1g + 8Eg, seen in Raman spectra alone; 5A2u + 9Eu, seen in infrared spectra alone; and 4A1u + 5A2g, seen in neither.", "Only a few kinds of bond are examined in naming a mode's motion, so it may also stretch others.", "The lines are at their harmonic, transverse frequencies. Stability away from Γ wasn't calculated. Intensities are areas, averaged over directions and for a mole of the formula as it's written. A relative one has the largest as 100, and is null where symmetry forbids the line. Brackets give the direction of the field that is absorbed. Only the main shares of the kinetic energy are given.", "The remaining notes are on the crystal's structure and ground state.", "r²SCAN can choose the wrong magnetic order, or give one to a crystal that really has none."], "caution": "Some of these results are doubtful; see the notes after them.", "values": {"infrared_active_lines": 14, "strongest_line_cm-1": 577, "its_intensity_km_per_mol": 790, "total_intensity_km_per_mol": 3038, "highest_polar_longitudinal_frequency_cm-1": 712, "lines": [{"frequency_cm-1": 119, "symmetry": "Eu (⊥ c)", "relative_intensity": 0, "raman_active": false, "kinetic_energy": "Pd 59%, F 41%"}, {"frequency_cm-1": 122, "symmetry": "Eg", "relative_intensity": null, "raman_active": true, "kinetic_energy": "F 81%, Al 16%", "motion": "shifts AlF₆ groups"}, {"frequency_cm-1": 141, "symmetry": "A2u (∥ c)", "relative_intensity": 6, "raman_active": false, "kinetic_energy": "F 66%, Pd 32%"}, {"frequency_cm-1": 141, "symmetry": "A2g", "relative_intensity": null, "raman_active": false, "kinetic_energy": "F 83%, Al 15%", "motion": "shifts AlF₆ groups"}, {"frequency_cm-1": 165, "symmetry": "A1u", "relative_intensity": null, "raman_active": false, "kinetic_energy": "Pd 91%"}, {"frequency_cm-1": 179, "symmetry": "Eg", "relative_intensity": null, "raman_active": true, "kinetic_energy": "F 99%", "motion": "turns AlF₆ groups"}, {"frequency_cm-1": 182, "symmetry": "Eu (⊥ c)", "relative_intensity": 0, "raman_active": false, "kinetic_energy": "F 58%, Pd 40%"}, {"frequency_cm-1": 195, "symmetry": "Eu (⊥ c)", "relative_intensity": 9, "raman_active": false, "kinetic_energy": "F 64%, Pd 32%"}, {"frequency_cm-1": 238, "symmetry": "A2g", "relative_intensity": null, "raman_active": false, "kinetic_energy": "Li 53%, F 39%"}, {"frequency_cm-1": 253, "symmetry": "Eg", "relative_intensity": null, "raman_active": true, "kinetic_energy": "F 95%", "motion": "bends AlF₆ groups"}, {"frequency_cm-1": 258, "symmetry": "A2u (∥ c)", "relative_intensity": 0, "raman_active": false, "kinetic_energy": "Li 55%, F 28%"}, {"frequency_cm-1": 269, "symmetry": "Eu (⊥ c)", "relative_intensity": 5, "raman_active": false, "kinetic_energy": "F 73%, Pd 20%"}, {"frequency_cm-1": 279, "symmetry": "A1u", "relative_intensity": null, "raman_active": false, "kinetic_energy": "F 99%", "motion": "bends AlF₆ groups"}, {"frequency_cm-1": 295, "symmetry": "A2u (∥ c)", "relative_intensity": 25, "raman_active": false, "kinetic_energy": "F 62%, Li 16%, Pd 16%", "motion": "stretches Pd–F"}, {"frequency_cm-1": 297, "symmetry": "A1g", "relative_intensity": null, "raman_active": true, "kinetic_energy": "F 100%", "motion": "bends AlF₆ groups"}, {"frequency_cm-1": 310, "symmetry": "A2g", "relative_intensity": null, "raman_active": false, "kinetic_energy": "F 69%, Al 23%", "motion": "turns AlF₆ groups"}, {"frequency_cm-1": 329, "symmetry": "Eu (⊥ c)", "relative_intensity": 26, "raman_active": false, "kinetic_energy": "F 90%", "motion": "bends AlF₆ groups"}, {"frequency_cm-1": 330, "symmetry": "Eg", "relative_intensity": null, "raman_active": true, "kinetic_energy": "F 91%", "motion": "bends AlF₆ groups"}, {"frequency_cm-1": 369, "symmetry": "A1g", "relative_intensity": null, "raman_active": true, "kinetic_energy": "F 100%", "motion": "bends AlF₆ groups"}, {"frequency_cm-1": 386, "symmetry": "A1u", "relative_intensity": null, "raman_active": false, "kinetic_energy": "F 95%", "motion": "bends AlF₆ groups"}, {"frequency_cm-1": 389, "symmetry": "A2u (∥ c)", "relative_intensity": 11, "raman_active": false, "kinetic_energy": "F 56%, Li 24%, Al 16%", "motion": "bends AlF₆ groups"}, {"frequency_cm-1": 391, "symmetry": "Eg", "relative_intensity": null, "raman_active": true, "kinetic_energy": "F 74%, Li 22%"}, {"frequency_cm-1": 397, "symmetry": "Eu (⊥ c)", "relative_intensity": 11, "raman_active": false, "kinetic_energy": "F 73%, Li 22%"}, {"frequency_cm-1": 407, "symmetry": "A2g", "relative_intensity": null, "raman_active": false, "kinetic_energy": "F 70%, Li 28%", "motion": "bends AlF₆ groups"}, {"frequency_cm-1": 419, "symmetry": "Eu (⊥ c)", "relative_intensity": 100, "raman_active": false, "kinetic_energy": "F 52%, Li 47%"}, {"frequency_cm-1": 422, "symmetry": "Eg", "relative_intensity": null, "raman_active": true, "kinetic_energy": "F 65%, Li 33%"}, {"frequency_cm-1": 445, "symmetry": "Eg", "relative_intensity": null, "raman_active": true, "kinetic_energy": "F 50%, Li 35%, Al 15%", "motion": "bends AlF₆ groups"}, {"frequency_cm-1": 453, "symmetry": "Eu (⊥ c)", "relative_intensity": 1, "raman_active": false, "kinetic_energy": "F 56%, Li 21%, Al 19%", "motion": "bends AlF₆ groups"}, {"frequency_cm-1": 563, "symmetry": "A2u (∥ c)", "relative_intensity": 90, "raman_active": false, "kinetic_energy": "Al 54%, F 44%", "motion": "stretches Al–F antisymmetrically"}, {"frequency_cm-1": 575, "symmetry": "A1u", "relative_intensity": null, "raman_active": false, "kinetic_energy": "F 97%", "motion": "stretches Al–F symmetrically"}, {"frequency_cm-1": 577, "symmetry": "A1g", "relative_intensity": null, "raman_active": true, "kinetic_energy": "F 100%", "motion": "stretches Al–F symmetrically"}, {"frequency_cm-1": 577, "symmetry": "Eu (⊥ c)", "relative_intensity": 100, "raman_active": false, "kinetic_energy": "Al 51%, F 48%", "motion": "stretches Al–F antisymmetrically"}, {"frequency_cm-1": 584, "symmetry": "Eg", "relative_intensity": null, "raman_active": true, "kinetic_energy": "Al 53%, F 45%", "motion": "stretches Al–F antisymmetrically"}, {"frequency_cm-1": 698, "symmetry": "A2g", "relative_intensity": null, "raman_active": false, "kinetic_energy": "Al 51%, F 40%", "motion": "stretches Al–F antisymmetrically"}]}, "structure": {"cell": {"a": 4.974, "c": 9.133}, "sites": [["Li", "2c", "1/3", "2/3", 0.25], ["Pd", "2b", 0, 0, 0], ["Al", "2d", "2/3", "1/3", 0.25], ["F", "12i", 0.0265, 0.372, 0.639]], "relaxed_in": "r²SCAN", "starting_structure": "a calculated one from the Materials Project"}, "ground_state": {"method": "r²SCAN", "program": "dft", "energy_above_hull_meV_per_atom": 0, "magnetic_order": "antiferromagnetic"}, "notes_on_the_results": {"notes": ["The second strongest line, at 419 cm⁻¹, is 100% as strong as the strongest, so a small error could make them change places.", "The Born charges, as means over directions and each element's atoms, are 1.12 for Li, 2.34 for Pd, 3.12 for Al and −1.10 for F. A line's dipole needn't follow from the mean Born charges, since their principal values run from −1.73 to −0.70 for F.", "The remaining notes are on the crystal's structure and ground state.", "Without a U, the gap in r²SCAN of a compound with moments on an open d shell can be several times too narrow."]}, "run_times": {"this_property": ["r²SCAN finite-difference Γ-point phonons with their ground state (18 atoms, 75 k-points, spin-polarised): 4.8 min on 16 vCPUs (Intel Xeon).", "r²SCAN single point with Berry-phase polarisation, 10 runs (18 atoms, 144 k-points, spin-polarised): 14 to 37 s each on 16 vCPUs (Intel Xeon), summing to 5.1 min.", "HSE06 single point (18 atoms, 32 k-points, spin-polarised): 46 s on 16 vCPUs (Intel Xeon).", "HSE06 DFPT permittivity and Born charges with their ground state (18 atoms, 32 k-points, further k-points of its own for the field's response, spin-polarised): 3.4 min on 32 vCPUs (Intel Xeon).", "Together these used 4.6 vCPU-hours."]}}